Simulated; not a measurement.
{"formula": "LaAg7Ga5", "space_group": "Imm2", "property": "electric field gradients and quadrupole couplings", "method": {"name": "r²SCAN", "program": "dft", "known_error": "In our tests on 74 crystals, 83 quadrupole couplings of various elements lay typically 10% from the measured ones, and within 25% four times in five, though small ones can be far off."}, "notes": ["The gradients are for atoms at rest. Vzz is the tensor's principal value of largest size. A coupling is the size of eQVzz/h, for the isotope's tabulated quadrupole moment Q (Stone, IAEA, INDC(NDS)-0833, 2021). A site's number counts its element's sites in the structure's order."], "caution": "Some of these results are doubtful; see the notes after them.", "structure": {"cell": {"a": 5.3, "b": 9.469, "c": 9.357}, "sites": [["La", "2a", 0, 0, 0], ["Ag", "2a", 0, 0, 0.3434], ["Ag", "2a", 0, 0, 0.644], ["Ag", "2b", 0, 0.5, 0.2772], ["Ag", "4d", 0, 0.283, 0.4992], ["Ag", "4d", 0, 0.3515, 0.9936], ["Ga", "2b", 0, 0.5, 0.7171], ["Ga", "8e", 0.2485, 0.2535, 0.2478]], "relaxed_in": "r²SCAN", "starting_structure": "a calculated one from the Alexandria database"}, "values": {"sites": {"La": {"Vzz_1e21_V_per_m2": -0.53, "asymmetry": 0.08, "isotope": "139La", "quadrupole_coupling_size_MHz": 2.63, "highest_NQR_line_MHz": 0.563}, "Ag1": {"Vzz_1e21_V_per_m2": 0.62, "asymmetry": 0.03}, "Ag2": {"Vzz_1e21_V_per_m2": 0.79, "asymmetry": 0.13}, "Ag3": {"Vzz_1e21_V_per_m2": 1.91, "asymmetry": 0.97}, "Ag4": {"Vzz_1e21_V_per_m2": 2.52, "asymmetry": 0.61}, "Ag5": {"Vzz_1e21_V_per_m2": 0.78, "asymmetry": 0.31}, "Ga1": {"Vzz_1e21_V_per_m2": -1.99, "asymmetry": 0.5, "Vzz_axis": "along a", "isotope": "69Ga", "quadrupole_coupling_size_MHz": 8.22, "highest_NQR_line_MHz": 4.28}, "Ga2": {"Vzz_1e21_V_per_m2": -2.59, "asymmetry": 0.59, "Vzz_axis": "at 84° to its shortest bond (to Ga)", "isotope": "69Ga", "quadrupole_coupling_size_MHz": 10.7, "highest_NQR_line_MHz": 5.65}}}, "ground_state": {"method": "r²SCAN", "program": "dft", "energy_above_hull_meV_per_atom": 66, "magnetic_order": "none"}, "notes_on_the_results": {"notes": ["By Löwdin's projections, Ga1's p orbital along the axis of Vzz holds 0.80 electrons, and the two across it 0.79 each on average; Ga2's p orbital along the axis of Vzz holds 0.93 electrons, and the two across it 0.83 each on average. These counts move charge from anions to cations, so they compare only between sites with like neighbours, and to about 0.03 electron. In our tests an imbalance of under 0.2 electron followed the gradient poorly.", "At La, Ag1, Ag2, Ag3, Ag4 and Ag5, a coarser mesh of k-points may change the gradient by up to a quarter, or by 0.04 × 10²¹ V/m² where it is small.", "Where the asymmetry is near 1, Vzz's sign and axis say little."]}, "run_times": {"this_property": ["r²SCAN single point with electric field gradients, 2 runs (13 atoms): 26 s (768 k-points) and 34 s (384 k-points) on 16 vCPUs.", "r²SCAN single point (13 atoms, 384 k-points): 36 s on 16 vCPUs (Intel Xeon).", "Together these used 26 vCPU-minutes."]}}